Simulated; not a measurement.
{"formula": "Na4BaO3", "space_group": "Cc", "property": "refractive index and optical absorption", "method": {"name": "r²SCAN by independent particles, moved to HSE06's gap, without excitons, local fields, phonons or spin–orbit coupling", "program": "dft", "known_error": "In our tests on 54 crystals with direct gaps over 1.2 eV, it missed the refractive index measured below the gap by 3% on average, while Abbe numbers were about a quarter too high, and absorption near the edge was often only half the measured."}, "notes": ["The onsets share the error of HSE06's gap. In our tests on 150 semiconductors to which it gave 1 to 4 eV, HSE06 missed the measured gap by 0.3 eV on average, and was up to about 1 eV too narrow in ionic ones.", "The remaining notes are on the crystal's structure and ground state.", "The gap in r²SCAN is typically 20 to 30% too narrow, by our tests."], "caution": "The crystal's structure or ground state is in some doubt; see the notes after the results.", "values": {"refractive_index_at_long_wavelengths": 1.74, "electronic_permittivity": 3.02, "refractive_index_at_589_nm": 1.8, "refractive_index_at_589_nm_by_polarisation": {"at 6° from a": 1.78, "along b": 1.78, "nearly perpendicular to the ab plane": 1.83}, "birefringence_at_long_wavelengths": 0.042, "birefringence_at_589_nm": 0.05, "abbe_number": 16, "onset_of_direct_absorption_at_1_per_μm_eV": 3.3, "onset_above_band_gap_eV": 0.3, "onset_of_direct_absorption_at_10_per_μm_eV": 4.02, "direct_absorption_at_589_nm_per_μm": 0, "efficiency_of_an_ideal_solar_cell_0.5_μm_thick_by_direct_absorption_percent": 2.5}, "structure": {"cell": {"a": 12.945, "b": 5.664, "c": 8.182, "beta": 108.74}, "sites": [["Na", "4a", 0, 0.1824, 0], ["Na", "4a", 0.034, 0.2864, 0.643], ["Na", "4a", 0.1574, 0.1976, 0.3828], ["Na", "4a", 0.2036, 0.321, 0.0277], ["Ba", "4a", 0.3519, 0.223, 0.7628], ["O", "4a", 0.0363, 0.4874, 0.3801], ["O", "4a", 0.1665, 0.0108, 0.6474], ["O", "4a", 0.3609, 0.4771, 0.0278]], "relaxed_in": "r²SCAN", "starting_structure": "a calculated one from the Materials Project"}, "ground_state": {"method": "r²SCAN", "program": "dft", "energy_above_hull_meV_per_atom": 79, "magnetic_order": "none"}, "notes_on_the_results": {"notes": ["Every transition is moved up by 0.87 eV, which makes the least direct gap 3.03 eV, as in HSE06. The band gap in HSE06 is 3.00 eV, and without phonons nothing is absorbed between the two.", "The transition across r²SCAN's least direct gap, at Γ, is weak: its Kane energy 2|p|²/m is 0.16 eV, as a mean over polarisations. The first transition at that point whose mean Kane energy is 1 eV or more lies 0.48 eV higher.", "Some polarisation reaches 1 per μm at 3.20 eV, and at 3.49 eV all of them do, a spread of 0.29 eV. The first polarisation lies at 7° from c and the last along a, 64° apart.", "Up to 10 eV, the mean ε₂, smoothed by 0.1 eV, has a peak of 3.7 at 6.3 eV.", "Sunlight (AM1.5G) offers 1.9 mA/cm² above the band gap of 3.00 eV, of which a film 500 nm thick on a mirror, with no reflection at its front, absorbs 1.0. With only the radiative loss of a perfect absorber with that gap, a film's efficiency would be 2.5%.", "The remaining notes are on the crystal's structure and ground state.", "Learned potentials relaxed some other structures of this formula and put them higher, and DFT didn't calculate them, so one may still be lower."]}, "run_times": {"this_property": ["HSE06 single point with band energies (16 atoms, 36 k-points, bands at 4 k-points): 37 s on 16 vCPUs (Intel Xeon).", "r²SCAN single point with independent-particle optics (16 atoms, 60 k-points, 131 bands, k·p interpolation between the k-points): 2.1 min on 4 vCPUs (Intel Xeon).", "r²SCAN single point with independent-particle optics (16 atoms, 60 k-points, 1 k-point for the optics, 35 empty bands): 54 s on 4 vCPUs (Intel Xeon).", "Together these used 22 vCPU-minutes."]}}